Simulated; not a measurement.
{"formula": "Ca2Co3Ir2B4", "space_group": "Fmmm", "property": "orbital make-up of the electronic states", "method": {"name": "r²SCAN, with Löwdin's projections of the states", "program": "our DFT code", "known_error": "In our tests on 61 crystals, our DFT code and VASP agreed within 0.05 eV on a centre and 1 point on a share nine times in ten, but another choice of orbitals often changes a share by 10 to 60% of itself, and typically moves a centre by 0.1 eV, or by 0.3 for an early metal's d and 0.7 for a metal's p."}, "notes": ["Our DFT code projects the states on free atoms' orbitals, made orthogonal by Löwdin's method, and our own script averages over energy, so counts and shares are approximate.", "A shell's centre is the mean energy of the middle 80% of its filled states, over all its element's atoms, and its marks are the means around their 10% and 90% points. Its count includes its share of the bonds, so a formally empty shell has one too.", "Energies are from the Fermi level, and states are counted down to −12 eV, or −17 for B 2p. A shell may have gaps between its marks, so its centre is a mean and needn't be a level. Weight in a distant band can pull a mark far out, and the centre too.", "Densities of states are of both spins, and are converged to about 5%, except beside narrow peaks and in dips. Those at the Fermi level are averaged over about 0.1 eV, so beside a steep edge they take in its tail.", "The rest of the states lies in shells that aren't named, such as most elements' outer s, or in no orbital, as between the atoms. Most metals' empty p shells aren't projected on, so their neighbours' counts and shares take in part of that weight.", "The empty d shell of Ca is projected on for the shares, and not for the counts.", "The d shell of Ca is wide enough to take in part of the neighbours' states, so its weight at the Fermi level can be too high.", "These states are calculated without spin–orbit coupling, which would split Ir 5d.", "The remaining notes are on the crystal's structure and ground state.", "r²SCAN puts the magnetic metals Cr, Fe and Co too low in energy beside many of their compounds, so one that has been made can seem unstable, most of all where that element is among its competing phases."], "structure": {"cell": {"a": 5.324, "b": 9.308, "c": 10.786}, "sites": [["Ca", "8i", 0, 0, 0.3568], ["Co", "4a", 0, 0, 0], ["Co", "8f", 0.25, 0.25, 0.25], ["Ir", "8e", 0.25, 0.25, 0], ["B", "16m", 0, 0.1554, 0.1362]], "relaxed_in": "r²SCAN", "starting_structure": "a calculated one from the Open Quantum Materials Database"}, "values": {"filled_shells": {"Co 3d": {"electrons_per_atom": 7.9, "centre_eV": -1.85, "lower_mark_eV": -4.1, "upper_mark_eV": -0.6}, "Ir 5d": {"electrons_per_atom": 8.0, "centre_eV": -3.25, "lower_mark_eV": -6.7, "upper_mark_eV": -0.7}, "B 2p": {"electrons_per_atom": 2.7, "centre_eV": -3.63, "lower_mark_eV": -6.4, "upper_mark_eV": -1.0}}, "states_at_the_fermi_level_per_eV_per_atom": 0.5, "mean_states_per_eV_per_atom_in_ranges_from_the_fermi_level": {"−1.5 to 0 eV": 1.11, "−0.3 to 0 eV": 0.57, "0 to 0.3 eV": 0.23, "0 to 1.5 eV": 0.3}, "shares_at_the_fermi_level_percent": {"Co 3d": 39, "B 2p": 24, "Ir 5d": 21, "Ca 3d": 6, "the rest": 9}, "states_at_the_fermi_level_per_eV_per_atom_of_its_element": {"Ca 3d": 0.17, "Co 3d": 0.72, "Ir 5d": 0.58, "B 2p": 0.33}}, "ground_state": {"method": "r²SCAN", "program": "our DFT code", "energy_above_hull_meV_per_atom": 90, "magnetic_order": "none"}, "notes_on_the_results": {"notes": ["Within 1.5 eV of the Fermi level the density of states, per eV and atom and averaged over about 0.1 eV, is highest (1.63) at −0.75 eV. It stays above half of that from −1.78 to −0.38 eV, which reaches beyond those 1.5 eV. Within 1.5 eV of the Fermi level it is lowest (0.12) at +0.45 eV."]}, "run_times": {"this_property": ["Our DFT code, r²SCAN single point with density of states, 2 runs (11 atoms, 9×9×9 k-mesh, 16×16×16 k-mesh for the density of states): 39 s each on 16 vCPUs (AMD EPYC).", "Of these, the runs added for the analysis of the shells (methods run: r²SCAN) used 10 vCPU-minutes.", "Of these, the runs added for the analysis of the Fermi level (methods run: r²SCAN) used 10 vCPU-minutes.", "A calculation may also rest on runs that weren't added for it."]}}